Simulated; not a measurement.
{"step": "CO2* → CO* + O*", "face": "hexagonal MoSi₂(10-11)", "about": "Part of a network of reactions for the thermal atomic layer deposition of MoSi2 on itself. The slab was cut from the crystal at rev-vdW-DF2's lattice (a = 4.612, c = 6.600 Å), and is 6.8 Å thick, with its lowest 45% of atoms held and Si outermost. In rev-vdW-DF2 it had the lowest surface energy, by only 0.7%, of 24 endings of 6 low-index faces that aren't polar, each in its smallest cell, at chemical potentials midway between those of the film's equilibria with its two neighbouring solids. In rev-vdW-DF2's tests of this slab with Cl, CO and an adatom, a finer k-mesh than the energies' moved an energy of adsorption by up to 0.02 eV (1.5%), a wider cell (where the site was the same) by 0.02 eV (1.3%), and more held layers by 0.03 eV (2.0%), where the percentages are of those energies' mean size. The solid MoSi2 of a cycle's reactions is the usual form, against which this one's static energy is +0.028 eV an atom in rev-vdW-DF2. The film is taken to be this form of the crystal, though it may grow in another, or be amorphous.", "method": "Plane-wave PAW DFT in our DFT code. rev-vdW-DF2 made the structures and vibrations, from starts that learned potentials proposed, and r²SCAN+rVV10, optB88-vdW and RPBE are single points on those structures. optB88-vdW is close kin to rev-vdW-DF2, so their agreement shows little, and RPBE has no dispersion, so it binds large fragments too weakly. A star marks what is adsorbed. Each fragment is alone in its cell on a clean face, where a film that grows is crowded and rough. Energies are electronic, with no zero-point energy unless they say so. The slab is Mo18Si42, with its lowest 27 atoms held, in a cell of 1.07 nm² by 22.5 Å, with a dipole correction. Its k-mesh is 2×2 shifted for structures and 3×3 for energies, which are extrapolated from a Gaussian smearing of 0.2 eV. Each energy had a search for lower electronic states. rev-vdW-DF2's also tested for a magnet, and the other methods have spin only where it found one. Wavenumbers are with the slab held still, so by the reduced mass the stretch of a bond to one of its atoms is too low, by up to about half where that atom is much the lighter. Reactants and products are each at their lowest found, and apart, from runs that aren't among those timed here. Free molecules and solids were relaxed in rev-vdW-DF2 too, in cells and meshes of their own, and each method has one cutoff for them and the slab. Atoms count as bonded within 1.22 times the sum of their covalent radii plus 0.1 Å, and hollows of different stacking aren't told apart.", "search": "The learned potential PET-MAD began 18 scans and 40 guesses with the bonds half made, and refined the lowest, which it also tried at 24 other places. Another learned potential climbed from 32 copies of the lowest tops. DFT tried 3 of the lowest paths, and a lower one may exist. Moves between sites and conformers are taken to be faster than the step. One calculator jumped between all these structures, which is the likely cause of any warning on its trajectory's energy.", "known_errors": ["Against 15 barriers of small molecules on Ru, Rh, Ir and NiAl, derived from measurements (three are those of functionals that match molecular beams, one of them RPBE), the mean absolute error was 0.41 eV (46% of the mean size) in rev-vdW-DF2, 0.50 (55%) in r²SCAN+rVV10, 0.35 (39%) in optB88-vdW and 0.16 (18%) in RPBE. On average rev-vdW-DF2 put the 7 from the gas 0.56 eV (77%) too low, the 5 splittings on the surface 0.29 eV (31%) too low and the 3 recombinations 0.28 eV (22%) too high. In rev-vdW-DF2, 29 differences between them of over 0.2 eV (0.87 on average) were 58% off, and 86% had the right sign. So rev-vdW-DF2 missed our pass mark (0.2 eV and 25%, with differences under 50% off and 85% right in sign). RPBE met it. Trends between faces are barely tested. No measured case had a halogen, a precursor or a large ligand, or was on Mo or a silicide.", "A random 162 steps were searched again on PET-MAD alone, about three times as hard and from another seed. In rev-vdW-DF2 its top was over 0.1 eV lower (about 14% of a typical barrier) in 24, and that much higher in 11. Only 10 of the lower ones were converged saddles that lead to the products, and those were at most 0.5 eV lower.", "As a test of the program alone, VASP made r²SCAN+rVV10 single points on the same structures for 1099 steps of smaller fragments without spin. Its barriers differed from our DFT code's by a mean 0.004 eV (0.6% of their mean size), and by at most 0.03."], "outcome": "The top is a saddle that was converged on DFT's forces, with a negative curvature along its mode. DFT relaxations from its two sides gave the structures before and after it. Those could stop at 0.05 eV/Å, so either may be a shelf and no true minimum.", "top_above_the_reactants_eV": {"rev-vdW-DF2": 0.4, "r²SCAN+rVV10": 0.44, "optB88-vdW": 0.27, "RPBE": 0.23, "range": "0.21 eV, 63% of their mean size (0.17 eV without RPBE)"}, "top_above_the_free_molecule_eV": {"rev-vdW-DF2": -0.23, "r²SCAN+rVV10": -0.28, "optB88-vdW": -0.34, "RPBE": 0.51, "range": "0.85 eV, 250% of their mean size (0.11 eV without RPBE)", "signs": "differ, but only by RPBE's"}, "reaction_energy_eV": {"rev-vdW-DF2": -1.01, "r²SCAN+rVV10": -1.07, "optB88-vdW": -1.08, "RPBE": -1.23, "range": "0.22 eV, 20% of their mean size (0.07 eV without RPBE)", "signs": "agree"}, "rates": {"about": "By transition-state theory, at kT/h over the highest in free energy of the top and the two sides, with no tunnelling, diffusion or count of equivalent paths. Where two fragments meet, a constant is per site, and is to be multiplied by both coverages. The adsorbate's atoms vibrate harmonically on a rigid slab, with imaginary modes and those under 50 cm⁻¹ raised to that, which understates the entropy of what is loosely bound.", "°C": [200, 300, 400], "forward": {"rev-vdW-DF2_zero_point_change_to_the_top_eV": -0.07, "rev-vdW-DF2_prefactor_over_the_top_at_300_°C_per_s": "6.1e+13", "log10_rate_constant_per_s": {"rev-vdW-DF2": [10.1, 10.9, 11.4], "r²SCAN+rVV10": [9.8, 10.5, 11.1], "optB88-vdW": [11.6, 12.1, 12.4], "RPBE": [11.9, 12.4, 12.7], "range": [2.1, 1.9, 1.6], "range_without_RPBE": [1.8, 1.6, 1.3]}}, "backward": {"rev-vdW-DF2_zero_point_change_to_the_top_eV": -0.03, "rev-vdW-DF2_prefactor_over_the_top_at_300_°C_per_s": "6.4e+12", "log10_rate_constant_per_s": {"rev-vdW-DF2": [-1.9, 0.7, 2.5], "r²SCAN+rVV10": [-3.0, -0.2, 1.8], "optB88-vdW": [-1.3, 1.2, 3.0], "RPBE": [-2.5, 0.2, 2.1], "range": [1.7, 1.4, 1.2], "range_without_RPBE": [1.7, 1.4, 1.2]}}, "from_the_gas": {"about": "Of an ideal gas that is trapped at every collision, and then either leaves or takes this step, on 15 sites a nm².", "collisions_per_site_and_s_at_10_Pa": [12000.0, 11000.0, 10000.0], "log10_chance_per_collision": {"rev-vdW-DF2": [-0.5, -0.8, -1.0], "r²SCAN+rVV10": [-0.2, -0.4, -0.6], "optB88-vdW": [-0.1, -0.2, -0.4], "RPBE": [-8.2, -7.2, -6.4], "range": [8.1, 7.0, 6.0], "range_without_RPBE": [0.4, 0.6, 0.6]}}}, "in_rev-vdW-DF2": {"apart": {"CO2*": "O to 1 Si (×2); C to 1 Mo and 2 Si", "CO*": "C to 1 Mo", "O*": "O to 2 Si"}, "along_the_path": {"before": {"eV_against_the_top_on_the_structures_mesh": -0.18, "parting_C2–O3_Å": 1.49, "bonded": "C to 1 Si; O to 1 Mo and 1 Si"}, "top": {"eV_against_the_top_on_the_structures_mesh": 0.0, "parting_C2–O3_Å": 2.58, "bonded": "C to 1 Si; O to 1 Mo and 1 Si"}, "after": {"eV_against_the_top_on_the_structures_mesh": -0.42, "parting_C2–O3_Å": 2.96, "bonded": "C to 2 Si; O to 1 Mo and 2 Si"}}, "at_the_top": {"bonds_to_the_slab_Å": {"C2–Si(s)": [1.89], "O3–Si(s)": [1.65], "O3–Mo(s)": [2.16]}, "own_bonds_Å": {"O1–C2": 1.15}, "bader_charge_e": -1.81, "bader_charges_e": {"O1": -1.05, "C2": 0.63, "O3": -1.39}, "work_function_eV": {"clean": 5.07, "with_it": 5.1}, "d_band_centre_of_the_bonded_atoms_when_clean_eV": -0.1, "largest_move_of_a_slab_atom_Å": 0.36, "wavenumbers_cm-1": "18i 54 197 245 308 346 354 629 1977", "structure_Å": "O1 0.00 0.00 2.25; C2 -0.36 -0.27 1.19; O3 -2.44 1.13 0.58; Si(s) -0.92 -0.42 -0.61; Mo(s) -3.35 0.28 -1.19; Si(s) -2.15 2.70 0.17"}}, "notes": ["In RPBE the reactant lies above the free molecule at this structure, so that method's rates here mean little.", "No barrier was sought between the gas and its adsorbed state."], "run_times": ["a search for a fragment's poses with the learned potential PET-MAD (63 atoms): 414 s on 16 vCPUs (Intel Xeon).", "a search for a step's saddles with the learned potential PET-MAD (63 atoms): 1,275 s on 16 vCPUs (Intel Xeon).", "rev-vdW-DF2 search for a saddle and its ends in our DFT code, with the learned potential PET-MAD choosing the steps, 2 runs (63 atoms): 120 to 540 s each on 16 vCPUs (AMD EPYC, Intel Xeon).", "rev-vdW-DF2 relaxation of a slab in our DFT code (60 atoms): 35 s on 16 vCPUs (Intel Xeon).", "rev-vdW-DF2 single point on a slab in our DFT code, with a search for lower electronic states, 3 runs (60 to 63 atoms): 17 to 202 s each on 16 vCPUs (AMD EPYC).", "r²SCAN+rVV10 single point on a slab in our DFT code, with a search for lower electronic states, 2 runs (60 to 63 atoms): 61 to 172 s each on 16 vCPUs (AMD EPYC, Intel Xeon).", "optB88-vdW single point on a slab in our DFT code, with a search for lower electronic states, 2 runs (60 to 63 atoms): 66 to 101 s each on 16 vCPUs (Intel Xeon).", "RPBE single point on a slab in our DFT code, with a search for lower electronic states, 2 runs (60 to 63 atoms): 34 to 40 s each on 16 vCPUs (Intel Xeon).", "searches for saddles and their ends with a learned potential, and not DFT (63 atoms): 40 s on one shared H100.", "rev-vdW-DF2 force constants of an adsorbate by finite differences in our DFT code (63 atoms): 169 s on 16 vCPUs (AMD EPYC)."]}